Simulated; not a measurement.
{"formula": "ZnSnSbAs", "space_group": "Cc", "property": "point defect", "of": {"defect": "Sb on As's site"}, "method": {"name": "HSE06 supercell at one k-point, with the atoms held where r²SCAN+rVV10 left them after a search in PBEsol, and corrected for its size", "program": "VASP 6.6.1, with our DFT code for the band gap and the permittivities, and pydefect 0.10.1 for the correction"}, "notes": ["An electron that might trap itself beside it wasn't sought. Only the nearest neighbours are listed, so longer bonds may be left out.", "The remaining notes are on the crystal's structure and ground state.", "The ground state's two gaps alone don't show whether spin–orbit coupling has inverted the bands.", "With spin–orbit coupling a gap in r²SCAN+rVV10 is usually too narrow, unless the bands are inverted, so it needn't be nearer the real one than the gap without."], "caution": "Some of these results are doubtful; see the notes after them.", "values": {"host_band_gap_eV": 0.51, "stable_charges": [0], "transition_levels": []}, "structure": {"cell": {"a": 8.575, "b": 8.574, "c": 7.418, "beta": 125.18}, "sites": [["Zn", "4a", 0, 0.1393, 0], ["Sn", "4a", 0.025, 0.3851, 0.5], ["Sb", "4a", 0.1249, 0.1114, 0.7507], ["As", "4a", 0.1498, 0.3632, 0.2494]], "relaxed_in": "r²SCAN+rVV10", "starting_structure": "a calculated one from the Open Quantum Materials Database"}, "ground_state": {"method": "r²SCAN+rVV10", "program": "our DFT code", "energy_above_hull_meV_per_atom": 12, "magnetic_order": "none"}, "notes_on_the_results": {"notes": ["Charges from +2 to −2 were calculated, in a supercell of 48 atoms whose images lie 11.3 Å apart. There, at one mean-value k-point, away from Γ, VASP relaxed 15 defect structures with PBEsol, and then, with r²SCAN+rVV10, the best at each charge that the defect held. A relaxation stops, often at its first step in the second functional, once it is predicted to gain under 4 meV more in the first or 8 meV in the second, and that gain is counted. One that runs out of steps may have up to 50 meV left. The size correction (after Kumagai and Oba) uses a static permittivity of 14.4 to 17.0 by axis, from our DFT code's perturbation theory with r²SCAN. That functional gives this crystal a direct gap of only 0.19 eV, so the permittivity is a rough one, from a coarse k-mesh that avoids the points of high symmetry.", "VASP then ran HSE06 on one of the defect's structures and on the perfect cell, with the atoms held. Those are the states that were stable in r²SCAN or might become so, and the hybrid hasn't tested any other charge. The valence-band top is the perfect cell's highest level, moved by r²SCAN's step from its k-point to the true top, and the gap of 0.5 eV is HSE06's by our DFT code. These values leave out spin–orbit coupling, which narrows the ground state's gap by 0.11 eV.", "The defect is neutral at every Fermi level, with no level found in the gap. No positive state was found to be stable in the gap. No negative state was found to be stable in the gap.", "Counting from the valence-band top, the study from r²SCAN+rVV10's energies, in the same gap, has no level in the gap.", "At a charge of 0, it has 2 Zn at 2.59 Å and 2 Sn at 2.78 Å, where As had 2 Zn at 2.46 Å and 2 Sn at 2.63 Å.", "The remaining notes are on the crystal's structure and ground state.", "In r²SCAN+rVV10, a gap as narrow as this crystal's is often half the real one, or less."], "on_the_method": {"known_error": "This sort of defect wasn't checked systematically, but donors' levels deeper than 0.1 eV were 0.3 eV from measured ones on average, and anion vacancies' 0.5 eV."}}, "run_times": {"this_property": ["Our DFT code, r²SCAN single point, 2 runs (8 atoms): 11 s (45 k-points) and 29 s (180 k-points) on 4 vCPUs (AMD EPYC).", "Our DFT code, r²SCAN single point with band energies (8 atoms, 5×5×5 k-mesh, bands at 194 k-points): 17 s on 16 vCPUs (AMD EPYC).", "Our DFT code, r²SCAN single point with band energies, 2 runs (8 atoms, 5×5×5 k-mesh): 19 s (bands at 5 k-points) and 26 s (bands at 20 k-points) on 4 vCPUs (AMD EPYC).", "Our DFT code, HSE06 single point with band energies, 2 runs (8 atoms, 75 k-points): 2.2 min (bands at 3 k-points) and 3.0 min (bands at 5 k-points) on 16 vCPUs (AMD EPYC).", "Our DFT code, r²SCAN single point with band energies (8 atoms, 75 k-points, bands at 4 k-points): 13 s on 4 vCPUs (AMD EPYC).", "Our DFT code, r²SCAN DFPT permittivity and Born charges with their ground state (8 atoms, 36 k-points): 1.9 min on 16 vCPUs (AMD EPYC).", "Our DFT code, r²SCAN DFPT Γ-point phonons with their ground state (8 atoms, 36 k-points): 28 s on 16 vCPUs (AMD EPYC).", "pydefect, finite-size charge corrections, 14 runs: 2 s each on 4 vCPUs (AMD EPYC), summing to 28 s.", "Its runs, timed or not, include those on the perfect crystal, and the semilocal search for the defect's structures."]}}